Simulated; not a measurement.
{"material": "amorphous SiO₂/largely crystalline HfO₂ with an oxide layer of 75% Ta and 25% Lu", "family": "dipole layers between amorphous silica and largely crystalline hafnia", "design": {"dopant": "Lu", "codopant": "Ta", "share": 75}, "added_cations_1e14_per_cm2": {"Lu": 1.81, "Ta": 5.44}, "method": "Learned potentials made this structure. NEP89 quenched the two films, and PET-MAD relaxed them, and then, with every mass set to 25 u, melted the middle of the stack at 5000 K, held it at 3200 K for 4.5 ps, cooled it to 1400 K in 9 ps and then to 100 K, and relaxed it. r²SCAN at 500 eV (PAW, Γ point, dipole correction) then relaxed it for up to 12 steps, towards 0.12 eV/Å. Atoms tagged 0 stayed where the potentials put them, and those tagged 2 moved as one body. The undoped stacks' and crystalline oxides' values were calculated beforehand in the DFT code, with the same PAW files. A threshold shift is the vacuum step of a blank, which is the same stack with a layer of HfO₂, less this stack's.", "check_against_measurements": "This method missed its check: for six elements, differences between mean shifts were 0.32 V off, where 0.25 was allowed and predicting no change gives 0.44. That supports a large change's direction, and not its size. The other quantities are unchecked. No measured shift was compared for Lu.", "limits": "There is no silicon channel, gate metal or fixed charge, and the layer was put at the interface by hand. The potentials have no explicit long-range electrostatics. PET-MAD's energies favour large dipoles more than r²SCAN's do, so it probably exaggerates differences between layers. The slab's free faces can set its gap. The melt's height is fixed by an assumed volume for each oxide, which the added thickness mostly repeats.", "note": "This is one small glass. Its step scatters from glass to glass by 0.6 to 1.2 V, depending on the layer, so only the mean of many is a prediction. A state's shares are as the DFT code divides it among the atoms, and another division would give other shares.", "zero_of_the_shifts": "The blank only adds HfO₂ to HfO₂, which should shift nothing, yet its vacuum step lies 0.26 ± 0.05 V from that of the stack with no layer, for an unknown cause. So the zero of these shifts is unsure by about that much, and those from the blank were mostly more negative than the measured ones.", "threshold_shift_of_all_cells_V": {"mean": 0.035, "standard_error": 0.078, "cells": 127, "mean_from_the_stack_with_no_layer": 0.296}, "r2SCAN": {"vacuum_step_hafnia_less_silica_eV": -1.799, "slab_gap_eV": 3.558, "highest_filled_state_shares": {"O": 0.93, "Si": 0.0, "Hf": 0.06, "Lu": 0.0, "Ta": 0.0}, "lowest_empty_state_shares": {"O": 0.37, "Si": 0.01, "Hf": 0.05, "Lu": 0.01, "Ta": 0.56}, "threshold_shift_V": 0.207, "largest_force_left_eV_per_angstrom": 0.096, "dopants": {"Lu": {"effective_coordination_number": 4.99, "oxygen_bond_angstrom": 2.204, "share_of_its_oxygens_on_Si": 0.27, "share_of_its_oxygens_on_Hf": 0.64}, "Ta": {"effective_coordination_number": 5.15, "oxygen_bond_angstrom": 1.95, "share_of_its_oxygens_on_Si": 0.22, "share_of_its_oxygens_on_Hf": 0.63}}, "Si_O_Si_bridges": 41, "oxygens_on_one_Si": 14, "O_O_bonds": 0}, "structure_from_the_learned_potentials": {"cell_angstrom": [10.5, 10.5, 30.0], "elements": "O O O Si O Si O Si O O O Si Si O Si O Si O O Si O O O Si Si O O O Si Si O Si O Si O Si O Si O Si O O Si O Si O O O O Si O O O O O O O O O O Si O Si O Si O O O O O Si O O O O O Hf O Hf Hf Hf Hf O O O O Hf O O Hf O O Hf O O Hf O O Hf O O O Hf O O O O Hf O Hf Hf O O O Hf O Hf O Hf O Hf O O Hf O O O O O O O O O O Hf Hf O Hf O Hf O O Hf O Lu Ta Ta O Lu O Ta O O O Ta Ta O O O O O O O O O Ta O O O O", "tags": "00010110010111000001011011011100011010101001101101001010110000110101000111112111221121212222221222112111212122122211121211122221211211212212211211111111111111111111111111", "positions_angstrom": [[5.747, 2.725, 7.833], [1.735, 3.892, 5.864], [0.318, 4.396, 8.011], [6.064, 3.281, 9.342], [6.294, 5.914, 7.693], [3.508, 4.112, 10.528], [2.078, 4.073, 9.809], [0.259, 4.372, 6.383], [9.318, 0.576, 5.603], [9.28, 5.552, 13.217], [5.131, 6.697, 5.597], [9.482, 9.853, 13.815], [0.822, 4.987, 9.426], [10.384, 3.231, 12.485], [8.843, 1.992, 6.263], [10.344, 5.91, 5.98], [7.461, 5.685, 8.795], [9.013, 8.357, 6.242], [1.593, 8.544, 7.967], [6.833, 7.984, 10.798], [6.5, 4.325, 5.642], [5.549, 8.734, 10.093], [0.105, 9.44, 14.872], [5.953, 2.95, 6.244], [1.52, 8.037, 9.47], [3.641, 5.323, 11.574], [3.918, 0.04, 8.829], [10.207, 5.016, 10.618], [10.352, 4.885, 12.248], [4.229, 8.947, 9.2], [9.634, 3.344, 5.773], [9.035, 6.769, 6.444], [1.346, 0.962, 8.635], [1.276, 7.213, 17.233], [4.776, 3.979, 16.502], [6.416, 5.857, 6.064], [0.224, 8.589, 10.19], [2.049, 9.017, 6.484], [6.023, 2.27, 10.653], [10.226, 0.905, 8.666], [7.143, 6.558, 10.096], [4.352, 7.884, 7.936], [3.193, 3.701, 6.592], [1.457, 6.458, 9.346], [2.867, 5.791, 12.918], [0.735, 9.336, 5.627], [2.931, 8.542, 10.183], [2.283, 3.432, 16.319], [9.304, 1.963, 7.832], [4.82, 1.894, 11.796], [8.743, 6.346, 8.017], [9.842, 10.011, 7.939], [7.211, 3.856, 17.397], [4.4, 3.028, 5.679], [8.093, 8.991, 10.55], [3.531, 5.275, 7.073], [4.824, 4.305, 9.598], [3.519, 2.638, 11.179], [7.236, 1.981, 5.928], [2.794, 10.474, 6.592], [9.833, 9.723, 6.339], [7.792, 6.409, 5.489], [9.579, 9.562, 10.774], [4.921, 2.586, 13.319], [3.943, 6.858, 6.7], [9.749, 0.594, 10.198], [7.516, 4.09, 9.112], [1.317, 5.358, 12.748], [2.828, 7.73, 5.886], [3.059, 2.506, 7.715], [2.815, 0.906, 7.944], [4.514, 0.327, 11.913], [2.74, 5.336, 20.168], [4.833, 5.527, 18.661], [1.998, 8.088, 20.917], [4.529, 1.541, 15.839], [0.533, 5.583, 24.08], [9.099, 9.5, 17.208], [6.453, 5.684, 17.472], [0.963, 6.228, 20.462], [2.284, 8.247, 22.976], [7.532, 5.584, 24.08], [2.37, 2.729, 20.952], [2.372, 0.31, 20.361], [7.534, 6.836, 22.497], [7.147, 7.587, 18.052], [9.282, 8.247, 22.979], [7.324, 0.888, 16.729], [7.531, 4.112, 22.693], [5.78, 2.996, 22.983], [0.532, 9.362, 22.693], [9.281, 4.436, 24.508], [7.534, 0.331, 24.086], [7.53, 1.585, 22.505], [8.11, 9.15, 14.232], [0.533, 0.33, 24.087], [5.787, 9.684, 24.508], [2.282, 4.434, 24.51], [0.614, 9.266, 20.085], [9.779, 0.231, 20.566], [7.535, 9.365, 22.689], [5.771, 7.381, 20.805], [8.607, 3.835, 19.11], [1.548, 3.246, 18.661], [5.777, 1.628, 24.459], [2.213, 2.324, 13.989], [2.281, 6.876, 24.448], [0.58, 1.843, 20.157], [5.782, 6.879, 24.45], [4.031, 5.583, 24.079], [5.877, 2.139, 17.43], [4.029, 4.11, 22.69], [9.28, 9.682, 24.511], [9.284, 1.626, 24.459], [3.513, 9.306, 12.828], [9.482, 8.017, 20.784], [7.592, 7.494, 20.024], [2.28, 1.624, 24.461], [6.638, 7.915, 14.328], [5.78, 4.438, 24.505], [4.684, 5.528, 20.734], [7.21, 2.159, 19.179], [10.283, 3.628, 15.145], [2.28, 2.993, 22.985], [0.532, 6.835, 22.495], [4.033, 6.836, 22.495], [2.285, 9.681, 24.506], [2.345, 6.027, 17.39], [9.285, 6.877, 24.452], [0.83, 0.035, 18.494], [9.745, 4.524, 17.385], [0.532, 1.583, 22.503], [10.058, 5.006, 20.022], [3.511, 4.905, 14.146], [9.28, 2.996, 22.984], [7.696, 0.871, 20.535], [4.029, 1.584, 22.503], [5.785, 8.247, 22.976], [9.855, 2.198, 18.429], [4.035, 0.331, 24.086], [4.037, 9.363, 22.692], [9.23, 2.687, 20.842], [3.226, 4.333, 17.975], [0.532, 4.11, 22.693], [9.278, 5.609, 15.338], [0.332, 2.275, 14.006], [7.0, 9.699, 17.539], [6.033, 8.794, 16.169], [4.106, 9.923, 15.892], [0.68, 7.513, 18.785], [3.792, 3.111, 14.838], [6.561, 7.669, 12.349], [7.454, 9.599, 19.516], [7.161, 6.278, 15.539], [3.877, 1.458, 20.434], [0.286, 9.979, 16.701], [5.525, 3.76, 20.94], [9.954, 9.496, 12.332], [0.445, 1.332, 16.077], [0.107, 6.905, 16.19], [5.563, 0.697, 20.71], [2.975, 7.376, 13.029], [7.473, 5.541, 19.351], [9.468, 0.985, 13.821], [1.88, 8.723, 16.821], [0.431, 3.083, 17.099], [4.949, 8.965, 14.088], [2.706, 10.155, 14.298], [5.31, 0.036, 17.929], [4.206, 2.457, 18.787]]}, "structure_after_r2SCAN": {"cell_angstrom": [10.5, 10.5, 30.0], "elements": "O O O Si O Si O Si O O O Si Si O Si O Si O O Si O O O Si Si O O O Si Si O Si O Si O Si O Si O Si O O Si O Si O O O O Si O O O O O O O O O O Si O Si O Si O O O O O Si O O O O O Hf O Hf Hf Hf Hf O O O O Hf O O Hf O O Hf O O Hf O O Hf O O O Hf O O O O Hf O Hf Hf O O O Hf O Hf O Hf O Hf O O Hf O O O O O O O O O O Hf Hf O Hf O Hf O O Hf O Lu Ta Ta O Lu O Ta O O O Ta Ta O O O O O O O O O Ta O O O O", "tags": "00010110010111000001011011011100011010101001101101001010110000110101000111112111221121212222221222112111212122122211121211122221211211212212211211111111111111111111111111", "positions_angstrom": [[5.747, 2.725, 7.833], [1.735, 3.892, 5.864], [0.318, 4.396, 8.011], [6.079, 3.296, 9.318], [6.294, 5.914, 7.693], [3.543, 4.158, 10.51], [2.092, 4.061, 9.827], [0.259, 4.372, 6.383], [9.318, 0.576, 5.603], [9.397, 5.632, 13.162], [5.131, 6.697, 5.597], [9.567, 9.999, 13.719], [0.874, 5.008, 9.396], [10.655, 3.383, 12.373], [8.843, 1.992, 6.263], [10.344, 5.91, 5.98], [7.461, 5.685, 8.795], [9.013, 8.357, 6.242], [1.593, 8.544, 7.967], [6.871, 8.017, 10.732], [6.5, 4.325, 5.642], [5.544, 8.736, 10.097], [0.272, 9.525, 14.659], [5.953, 2.95, 6.244], [1.556, 8.023, 9.461], [3.689, 5.43, 11.48], [3.918, 0.04, 8.829], [10.269, 5.162, 10.579], [10.501, 5.025, 12.194], [4.233, 8.949, 9.194], [9.634, 3.344, 5.773], [9.035, 6.769, 6.444], [1.346, 0.962, 8.635], [1.608, 7.36, 17.04], [5.084, 4.142, 16.351], [6.416, 5.857, 6.064], [0.253, 8.546, 10.19], [2.049, 9.017, 6.484], [6.094, 2.289, 10.607], [10.226, 0.905, 8.666], [7.116, 6.544, 10.104], [4.352, 7.884, 7.936], [3.193, 3.701, 6.592], [1.567, 6.448, 9.273], [3.006, 5.932, 12.859], [0.735, 9.336, 5.627], [2.944, 8.552, 10.172], [2.608, 3.554, 16.229], [9.304, 1.963, 7.832], [4.939, 1.976, 11.777], [8.743, 6.346, 8.017], [9.842, 10.011, 7.939], [7.564, 4.13, 17.212], [4.4, 3.028, 5.679], [8.106, 8.977, 10.298], [3.531, 5.275, 7.073], [4.841, 4.317, 9.557], [3.606, 2.712, 11.216], [7.236, 1.981, 5.928], [2.794, 10.474, 6.592], [9.833, 9.723, 6.339], [7.792, 6.409, 5.489], [9.564, 9.521, 10.684], [5.173, 2.714, 13.244], [3.943, 6.858, 6.7], [9.772, 0.575, 10.193], [7.516, 4.09, 9.112], [1.427, 5.595, 12.718], [2.828, 7.73, 5.886], [3.059, 2.506, 7.715], [2.815, 0.906, 7.944], [4.627, 0.414, 11.919], [3.124, 5.533, 19.987], [5.17, 5.802, 18.462], [2.443, 8.305, 20.713], [4.791, 1.7, 15.772], [0.987, 5.819, 23.882], [9.444, 9.768, 17.061], [6.822, 5.968, 17.351], [1.356, 6.463, 20.275], [2.738, 8.484, 22.778], [7.986, 5.82, 23.882], [2.845, 2.923, 20.762], [2.77, 0.505, 20.157], [7.988, 7.072, 22.299], [7.657, 7.819, 17.891], [9.736, 8.483, 22.78], [7.593, 1.068, 16.506], [7.985, 4.348, 22.494], [6.233, 3.232, 22.784], [0.986, 9.598, 22.495], [9.735, 4.672, 24.31], [7.988, 0.568, 23.888], [7.984, 1.821, 22.307], [8.173, 9.482, 14.323], [0.986, 0.567, 23.889], [6.241, 9.92, 24.31], [2.736, 4.67, 24.312], [1.09, 9.508, 19.845], [10.233, 0.458, 20.336], [7.989, 9.601, 22.491], [6.222, 7.653, 20.612], [8.982, 4.086, 18.932], [1.883, 3.428, 18.534], [6.231, 1.864, 24.261], [2.486, 2.489, 13.884], [2.734, 7.112, 24.25], [0.993, 2.1, 20.007], [6.236, 7.115, 24.252], [4.485, 5.82, 23.88], [6.24, 2.358, 17.256], [4.483, 4.346, 22.492], [9.734, 9.919, 24.313], [9.738, 1.862, 24.261], [3.634, 9.452, 12.888], [9.943, 8.249, 20.6], [8.06, 7.727, 19.863], [2.734, 1.86, 24.263], [6.811, 8.124, 14.29], [6.234, 4.674, 24.306], [5.1, 5.817, 20.532], [7.616, 2.39, 18.986], [10.592, 3.752, 15.016], [2.734, 3.229, 22.787], [0.986, 7.071, 22.297], [4.486, 7.072, 22.297], [2.739, 9.918, 24.308], [2.657, 6.16, 17.192], [9.739, 7.113, 24.254], [1.303, 0.167, 18.201], [10.119, 4.692, 17.245], [0.986, 1.82, 22.305], [10.422, 5.267, 19.852], [3.7, 5.053, 14.056], [9.734, 3.232, 22.786], [8.141, 1.11, 20.333], [4.483, 1.821, 22.305], [6.239, 8.484, 22.778], [10.221, 2.355, 18.285], [4.488, 0.567, 23.888], [4.491, 9.6, 22.494], [9.65, 2.925, 20.658], [3.568, 4.518, 17.86], [0.986, 4.347, 22.495], [9.538, 5.723, 15.257], [0.614, 2.386, 13.86], [7.322, 9.895, 17.4], [6.195, 8.894, 16.212], [4.309, 10.083, 15.932], [1.082, 7.716, 18.597], [4.067, 3.266, 14.754], [6.742, 7.841, 12.325], [7.851, 9.832, 19.346], [7.45, 6.5, 15.414], [4.301, 1.633, 20.246], [0.624, 10.107, 16.454], [6.02, 4.12, 20.754], [9.765, 9.411, 12.261], [0.725, 1.474, 15.881], [0.374, 7.083, 16.066], [6.026, 0.968, 20.568], [3.169, 7.512, 12.994], [7.852, 5.781, 19.192], [9.734, 1.11, 13.599], [2.247, 8.827, 16.58], [0.763, 3.21, 16.942], [5.094, 9.122, 14.118], [2.857, 10.338, 14.357], [5.67, 0.283, 17.886], [4.606, 2.697, 18.654]]}, "run_times": ["melt and quench of 2 cells with the learned potential PET-MAD, 64 runs (170 atoms): 3,289 to 6,056 s each on 4 vCPUs (AMD EPYC, Intel Xeon).", "r²SCAN relaxation, 127 runs (170 atoms): 133 to 1,243 s each on 16 vCPUs (AMD EPYC, Intel Xeon).", "HSE06 single point, 4 runs (170 atoms): 658 to 1,104 s each on 16 vCPUs (AMD EPYC, Intel Xeon)."]}